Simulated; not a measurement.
{"formula": "TaV5W4", "space_group": "P4/mmm", "property": "orbital make-up of the electronic states", "method": {"name": "r²SCAN, with Löwdin's projections of the states", "program": "our DFT code", "known_error": "In our tests on 61 crystals, our DFT code and VASP agreed within 0.05 eV on a centre and 1 point on a share nine times in ten, but another choice of orbitals often changes a share by 10 to 60% of itself, and typically moves a centre by 0.1 eV, or by 0.3 for an early metal's d and 0.7 for a metal's p."}, "notes": ["Our DFT code projects the states on free atoms' orbitals, made orthogonal by Löwdin's method, and our own script averages over energy, so counts and shares are approximate.", "A shell's centre is the mean energy of the middle 80% of its filled states, over all its element's atoms, and its marks are the means around their 10% and 90% points. Its count includes its share of the bonds, so a formally empty shell has one too.", "Energies are from the Fermi level, and states are counted down to −17 eV. A shell may have gaps between its marks, so its centre is a mean and needn't be a level. Weight in a distant band can pull a mark far out, and the centre too.", "Densities of states are of both spins, and are converged to about 5%, except beside narrow peaks and in dips. Those at the Fermi level are averaged over about 0.1 eV, so beside a steep edge they take in its tail.", "The rest of the states lies in shells that aren't named, such as most elements' outer s, or in no orbital, as between the atoms. Most metals' empty p shells aren't projected on, so their neighbours' counts and shares take in part of that weight.", "These states are calculated without spin–orbit coupling, which would split Ta 5d and W 5d."], "structure": {"cell": {"a": 3.078, "c": 15.477}, "sites": [["Ta", "1a", 0, 0, 0], ["V", "1d", 0.5, 0.5, 0.5], ["V", "2h", 0.5, 0.5, 0.1071], ["V", "2h", 0.5, 0.5, 0.3028], ["W", "2g", 0, 0, 0.2029], ["W", "2g", 0, 0, 0.4014]], "relaxed_in": "r²SCAN", "starting_structure": "a calculated one from the Alexandria database"}, "values": {"filled_shells": {"Ta 5d": {"electrons_per_atom": 4.1, "centre_eV": -1.86, "lower_mark_eV": -3.7, "upper_mark_eV": -0.4}, "V 3d": {"electrons_per_atom": 3.9, "centre_eV": -1.54, "lower_mark_eV": -3.6, "upper_mark_eV": -0.3}, "W 5d": {"electrons_per_atom": 5.1, "centre_eV": -2.18, "lower_mark_eV": -4.0, "upper_mark_eV": -0.5}}, "states_at_the_fermi_level_per_eV_per_atom": 1.01, "mean_states_per_eV_per_atom_in_ranges_from_the_fermi_level": {"−1.5 to 0 eV": 1.41, "−0.3 to 0 eV": 1.25, "0 to 0.3 eV": 0.76, "0 to 1.5 eV": 0.52}, "shares_at_the_fermi_level_percent": {"V 3d": 52, "W 5d": 25, "Ta 5d": 8, "the rest": 15}, "states_at_the_fermi_level_per_eV_per_atom_of_its_element": {"Ta 5d": 0.86, "V 3d": 1.06, "W 5d": 0.63}}, "ground_state": {"method": "r²SCAN", "program": "our DFT code", "energy_above_hull_meV_per_atom": 59, "magnetic_order": "none"}, "notes_on_the_results": {"notes": ["Within 1.5 eV of the Fermi level the density of states, per eV and atom and averaged over about 0.1 eV, is highest (1.75) at −0.60 eV. It stays above half of that from −2.28 to +0.08 eV, which reaches beyond those 1.5 eV. Within 1.5 eV of the Fermi level it is lowest (0.33) at +0.85 eV."]}, "run_times": {"this_property": ["Our DFT code, r²SCAN single point with density of states (10 atoms, 432 k-points, 2,205-point k-mesh for the density of states): 15 s on 16 vCPUs (AMD EPYC)."]}}